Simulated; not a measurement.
{"film": "amorphous In–Ga–Zn oxide (In:Ga:Zn = 3:1:2)", "defect": "one H in an oxygen vacancy", "method": "Plane-wave PAW DFT in VASP 6.6.1, with the potentials In_d, Ga_d_GW, Zn, O and H, at 450 eV, in a periodic amorphous cell of about 72 metal atoms, made self-consistent at the one k-point (¼, ¼, ¼). Each run begins with a rough one in PBEsol, which in a charged cell gives a BRMIX warning, as it starts from neutral atoms. Every run is a single point at a structure that r²SCAN relaxed in our DFT code, in a cell that a learned potential had quenched. A defect's structure is a minimum from a search about one site. It needn't be the lowest there, nor its charge the stable one. The cell has one defect for about 100 O, and a uniform background cancels any charge. Its O are matched to the perfect film's by the least movement, which also names any vacant site, and a distance from the defect is from the nearest of that site and its H. r²SCAN and LAK are meta-GGAs, and HSE06 is a screened hybrid. A quadrupole coupling, as NMR sees it, is C_Q = eQV_zz/h, where V_zz is the largest principal value in size of the electric field gradient at the nucleus, with the atoms at rest and no spin. η is that tensor's asymmetry, from 0 to 1, and near 1 the sign of C_Q means little. Q is 2.85783 for ²H, −25.58 for ¹⁷O, 772 for ¹¹⁵In, 107 for ⁷¹Ga and 122 for ⁶⁷Zn, in mb (Pyykkö, Mol. Phys. 116, 1328, 2018), the last good to 8%. The cores are frozen, so their polarisation is left out. The atoms described are any H, any hydroxyl's O, the nearest metal to any H on metal and, where electrons are trapped, the nearby metal or pair of metals whose spheres gain most s electrons in r²SCAN. Beside an H, those must also match the metals that hold the electrons in our DFT code. If that leaves no O or no metal, the most changed one is added, which is that within 4 Å whose 1s level the defect moves most, up or down. In, Ga and Zn count as bonded to O within 2.65, 2.35 and 2.5 Å, and to H within 2.45, 2.2 and 2.25, and H to O within 1.3.", "film's_making": "The film is modelled by 7 cubic, periodic and stoichiometric cells of 168 atoms, with no surface and no hydrogen of their own. A learned potential cooled each from a melt, at 10 K/ps from 1,900 to 700 K, at no pressure. 1 more of this film's cells was dropped for beginning to crystallise. r²SCAN relaxed the cells to zero pressure, though a cube keeps a shear stress of about 1 GPa, and aged them: it put a vacancy (neutral, and +2) or a proton at each O, or a hydride beside each metal atom, relaxed, undid that and relaxed again, and kept any form that was over 0.04 eV lower with no O–O or metal–metal bond. A wider search can still find lower ones. A sputtered or ALD film isn't made so, and its structure may differ.", "known_errors": "Against PySCF's r²SCAN with all electrons in 11 small molecules, the gradients at In, Ga and Zn were on average 10 to 12% too small with the usual potentials, and 2 to 4% with semicore ones, which free the next s and p shells. With either they were about 4% too small at O, and 3% too large at H. In four cells of amorphous InGaZnO₄, semicore potentials raised In's by 10%, Ga's by 9% and Zn's by 4%. No value here is corrected for that. In five defects' cells with the usual potentials, a cutoff of 600 eV or four k-points moved an element's in r²SCAN by under 1% on average. No larger cell was tried, and no second code has repeated a film.", "lab_check": "Against seven measured couplings of Zn, Ga and O in crystalline oxides and hydroxides, r²SCAN's median miss was 20%, which misses our bar of 15%, LAK's 20% and HSE06's 18%. r²SCAN's were 20 to 26% too small at three Ga, 43% at the one Zn, and up to 17% too large at three O. With semicore potentials, which we tried afterwards, its median miss was 18%. We found none at In or H, or in a film.", "series": "Quadrupole couplings: single H atoms in oxygen vacancies in amorphous In–Ga–Zn oxide (In:Ga:Zn = 3:1:2)", "cell": {"name": "cell 7, site 112", "atoms_with_no_defect": "In36 Ga12 Zn24 O96", "side_Å": 12.89, "film's_density_g/cm³": 6.19}, "charge": "−1", "hydrogen_is": "H on metal", "metals_about_the_vacant_site_in_the_perfect_film": "In3Ga", "atoms_within_4_Å_of_the_defect_or_described_below,_by_their_numbers_in_this_cell,_xyz_in_Å": "the vacant site: -1.71 -1.65 -2.74; H 167: 0.00 0.00 0.00; Zn 54: -0.54 -2.47 -3.13; Ga 38: -2.58 -1.42 -4.08; In 3: 0.73 1.35 -1.07; In 22: -1.72 -0.70 -0.44; O 137: -0.24 -2.02 -1.21; O 104: 1.48 1.51 0.95; O 93: -0.08 -0.56 2.34; O 88: -1.45 1.31 -1.50; O 75: -2.43 0.57 1.09; Zn 58: -3.02 -4.09 -3.29; O 79: -3.43 0.31 -3.83; O 125: 1.98 0.07 -2.08; O 165: -4.02 -2.65 -4.25; O 101: -0.89 -4.46 -2.98; O 162: -3.84 -0.87 -0.82; Zn 49: -1.89 2.28 0.34; O 154: -3.51 -3.73 -1.48; In 11: 1.92 -0.03 2.38; O 149: -0.35 0.54 -4.49; In 19: 1.98 -1.96 -1.40; O 84: 2.65 -1.51 0.80; O 147: -1.89 -1.46 -5.90; Ga 37: -0.10 -3.21 0.27; O 145: -1.88 -2.65 0.76; O 136: 1.48 -2.25 -3.54; Zn 56: -4.49 0.37 -2.17; In 1: -1.55 0.59 3.07; Zn 48: -4.87 -2.48 -1.21; In 25: -1.76 1.90 -3.52; O 160: -0.45 3.77 0.09; O 109: -1.32 2.68 2.42; In 32: 0.66 3.23 1.98; Ga 36: -0.53 -0.23 -6.16; O 114: 2.14 3.08 -1.06; O 90: 0.67 -3.42 1.91", "about_this_form": ["A wider search in r²SCAN has since found a lower form at this site and charge.", "In r²SCAN this form's highest filled level lies over the conduction edge or within 0.3 eV of it, so in a larger cell the band may take its electrons.", "Its H is bonded as at charge +1, and metals nearby trap the two further electrons. Except in Ga-rich films with no In, such forms nearly always lie over their site's form at +1 in HSE06, even with the Fermi level at the conduction edge."], "nuclei": [{"nucleus": "²H of atom 167", "is": "an H on metal", "neighbours_(and_how_many_O_each_metal_has)": "In at 1.87 Å (4 O), In at 1.90 Å (5 O); nearest O at 2.32 and 2.37 Å", "C_Q_MHz": {"r²SCAN": 0.05, "LAK": 0.052, "HSE06": 0.051}, "η": {"r²SCAN": 0.45, "LAK": 0.44, "HSE06": 0.45}}, {"nucleus": "¹⁷O of atom 93", "is": "the most changed O within 4 Å", "neighbours_(and_how_many_O_each_metal_has)": "Zn at 1.95 Å (4 O), In at 2.01 Å (6 O), In at 2.06 Å (6 O)", "from_the_defect_Å": 2.41, "in_the_perfect_film": "Zn at 2.04 Å (5 O), In at 2.06 Å (6 O), In at 2.13 Å (6 O), Ga at 2.25 Å (5 O)", "moved_from_there_Å": 0.34, "in_the_perfect_film_in_r²SCAN": {"C_Q_MHz": 4.28, "η": 0.69}, "C_Q_MHz": {"r²SCAN": 3.84, "LAK": 3.65, "HSE06": 4.05}, "η": {"r²SCAN": 0.83, "LAK": 0.8, "HSE06": 0.86}}, {"nucleus": "¹¹⁵In of atom 3", "is": "the nearest metal to an H on metal", "neighbours": "O at 2.05, 2.16, 2.23 and 2.23 Å; H at 1.87 Å; nearest metal Zn at 3.13 Å", "from_the_defect_Å": 1.87, "in_the_perfect_film": "O at 2.05, 2.12, 2.13, 2.27 and 2.37 Å; nearest metal Zn at 3.16 Å", "moved_from_there_Å": 0.08, "in_the_perfect_film_in_r²SCAN": {"C_Q_MHz": 234, "η": 0.6}, "C_Q_MHz": {"r²SCAN": -132, "LAK": -133, "HSE06": -141}, "η": {"r²SCAN": 0.93, "LAK": 0.9, "HSE06": 0.9}}, {"nucleus": "⁷¹Ga of atom 38", "is": "a metal with a share of the trapped electrons", "neighbours": "O at 1.90, 1.94 and 1.95 Å; nearest metal Zn at 2.49 Å", "from_the_defect_Å": 1.61, "in_the_perfect_film": "O at 1.82, 1.85, 1.87 and 1.89 Å; nearest metal Zn at 2.96 Å", "moved_from_there_Å": 0.3, "s_electrons_gained_in_r²SCAN": 0.12, "in_the_perfect_film_in_r²SCAN": {"C_Q_MHz": 8.4, "η": 0.76}, "C_Q_MHz": {"r²SCAN": -17.4, "LAK": -19.1, "HSE06": -18.7}, "η": {"r²SCAN": 0.42, "LAK": 0.39, "HSE06": 0.42}}, {"nucleus": "⁶⁷Zn of atom 54", "is": "a metal with a share of the trapped electrons", "neighbours": "O at 1.99, 2.03 and 2.07 Å; nearest metal Ga at 2.49 Å", "from_the_defect_Å": 1.48, "in_the_perfect_film": "O at 1.91, 1.94, 1.97 and 2.12 Å; nearest metal In at 2.86 Å", "moved_from_there_Å": 0.52, "s_electrons_gained_in_r²SCAN": 0.06, "in_the_perfect_film_in_r²SCAN": {"C_Q_MHz": 27.9, "η": 0.47}, "C_Q_MHz": {"r²SCAN": -12.3, "LAK": -13.4, "HSE06": -13.7}, "η": {"r²SCAN": 0.35, "LAK": 0.33, "HSE06": 0.34}}], "other_atoms_within_4_Å": {"columns": "the atom (and its neighbours), its distance from the defect in Å, C_Q in MHz in the perfect film in r²SCAN, the same here in r²SCAN, LAK and HSE06, and η here in r²SCAN", "rows": ["In 22 (5 O and 1 H, was 6 O) 1.90 244 256 256 270 0.74", "O 137 (In2GaZn, was In3Ga) 2.16 4.64 3.54 3.41 3.67 0.52", "O 104 (In4) 2.32 -2.00 1.72 1.73 1.74 0.67", "O 88 (In3Zn) 2.47 -3.02 2.02 1.85 2.22 0.54", "O 75 (In2Zn2) 2.72 1.54 1.38 1.31 1.44 0.69", "Zn 58 (4 O) 2.83 9.8 14.3 14.4 14.5 0.17", "O 79 (InGaZn2) 2.83 2.08 -2.19 -2.05 -2.21 0.62", "O 125 (In3) 2.87 3.66 4.29 3.90 4.56 0.34", "O 165 (InGaZn) 2.93 4.44 4.16 3.85 4.33 0.81", "O 101 (GaZn3) 2.94 -3.15 -3.86 -3.76 -4.01 0.51", "O 162 (InZn3) 2.98 1.98 2.07 1.98 2.14 0.70", "Zn 49 (5 O) 2.99 -16.0 -17.5 -17.9 -18.0 0.58", "O 154 (GaZn2) 3.02 5.25 5.12 4.91 5.26 0.38", "In 11 (6 O) 3.05 209 262 261 274 0.65", "O 149 (In2Ga) 3.11 4.81 4.49 4.24 4.76 0.13", "In 19 (6 O) 3.12 75 127 125 134 0.73", "O 84 (In3Zn) 3.16 -2.16 -2.05 -1.96 -2.20 0.72", "O 147 (Ga3) 3.16 5.31 5.24 4.86 5.48 0.42", "Ga 37 (5 O) 3.23 -23.7 25.6 25.8 26.5 0.36", "O 145 (In2Ga2) 3.34 2.30 -1.21 1.13 -1.35 0.95", "O 136 (In3Zn) 3.34 -3.39 -3.63 -3.44 -3.76 0.24", "Zn 56 (4 O) 3.48 14.2 17.1 17.3 17.2 0.39", "In 1 (6 O) 3.49 -346 -374 -372 -396 0.44", "Zn 48 (3 O) 3.61 47.9 49.5 50.4 49.9 0.37", "In 25 (6 O) 3.63 -132 -174 -174 -184 0.20", "O 160 (In3Zn) 3.80 1.24 1.04 -0.88 1.23 0.86", "O 109 (In3Zn) 3.84 -2.20 2.20 2.10 2.34 0.75", "In 32 (6 O) 3.85 -282 -249 -247 -261 0.51", "Ga 36 (4 O) 3.88 -12.6 12.1 12.1 12.5 0.68", "O 114 (In4) 3.90 4.45 4.85 4.52 5.13 0.54", "O 90 (InGaZn2) 3.97 -2.63 -2.83 -2.80 -2.89 0.40"]}, "run_times": ["r²SCAN ground state, with core levels and field gradients, in VASP, 2 runs (168 atoms): 441 to 721 s each on 16 vCPUs (AMD EPYC).", "LAK ground state, with core levels and field gradients, in VASP (168 atoms): 830 s on 16 vCPUs (Intel Xeon).", "HSE06 ground state, with core levels and field gradients, in VASP (168 atoms): 2,717 s on 16 vCPUs (AMD EPYC)."]}